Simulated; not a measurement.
{"material": "amorphous Al₀.₅Ca₀.₅O₀.₉₁N₀.₂₃ on Si₃Ge", "family": "amorphous insulators on silicon, germanium and other cubic channels", "design": {"channel": "Si3Ge", "host": "Ca", "guest": "Al", "share": 0.5, "nitrogen": 0.2}, "what": "one periodic stack of amorphous Al₀.₅Ca₀.₅O₀.₉₁N₀.₂₃ and Si₃Ge(001), with two interfaces", "formula": "Al32Ca32Ge24N18O69Si64", "method": "A stack is periodic, with two abrupt interfaces on Si₃Ge(001), and has no native oxide, interlayer, hydrogen or fixed charge. The insulator has just enough extra anions to take the electrons of the faces' cut bonds. The channel is an unstrained, ordered cell of eight atoms, and not a random alloy. The insulator was melted and quenched between the faces by the learned potential PET-MAD, with every mass set to 25 u, under restraints that keep the channel whole, its back bonds free of anions, the anions apart and the film unpolarised. Then r²SCAN relaxed it for up to about eight steps at one k-point, with the channel's inner planes held, and lined up the two sides by the potentials at their atoms. The insulator's edges are medians over 6 cells of the glass alone, which PET-MAD quenched and r²SCAN relaxed. They are from PBE0 with 1/ε∞ of exact exchange, in one snapshot of PET-MAD's zero-point and 300 K vibrations. The channel's edges are HSE06's at r²SCAN's lattice, with the valence edge raised as spin–orbit coupling raises r²SCAN's. The code is our DFT code, but for the channel's lattice and spin–orbit shift and the glass's ε∞, which are VASP's.", "check_against_measurements": {"summary": "This method failed its check, against internal photoemission from one group on 12 channels and photoemission from seven groups on silicon. Between channels, a change in the insulator's conduction edge over the channel's valence edge was 0.68 eV off (root mean square), where 0.5 was allowed and predicting no change gives 0.70. A change of insulator was 0.69 eV off for electrons, against 0.64, and 0.87 for holes, against 0.92. Without silica, both were about twice as far off as predicting no change. Against internal photoemission, the conduction edges of insulators other than silica lay 0.5 eV too low on silicon, on average, and 0.5 eV too high on germanium. Barriers for holes were 0.7 eV too high on average, and Al₂O₃'s and HfO₂'s on silicon 0.9 to 2.3 eV too high. Nine of the alloy channels weren't compared, SiGe among them. The channel's gap, which the barrier for electrons subtracts, is unchecked, as are the density, the permittivity and the bonds.", "properties": {}}, "caveats": ["The potential feels no long-range field, and it sets where the ions near the interface end up, and so the interface's dipole. Melting eight pairs again in r²SCAN moved their mean barriers by up to 0.7 eV, and the standard errors leave that out.", "A stack has a gap if r²SCAN gives it over 0.3 eV at its one k-point. The others are averaged in, and the mean is unsound if they are the majority.", "By our own rule, a cell is partly crystallised if its cations' strongest Bragg peak is over half a perfect crystal's. Glassy ones have 0.15 to 0.4 of it, and some lie between.", "The hybrid's gaps of these glasses can miss those of real films by about 2 eV either way. Silica's is 9.9 eV against a measured 8.9 (Afanas'ev and Stesmans, 2000)."], "against_photoemission": "This very pair wasn't compared. In the check's Al₂O₃ on Si, the insulator's conduction edge over the channel's valence edge is 1.37 eV below the median of 4 series of measurements (whose values span 0.6 eV), and the barrier for holes is 1.87 eV above the median of 6 series of measurements (whose values span 1.0 eV). In the check's Al₂Hf₂O₇ on Si, the insulator's conduction edge over the channel's valence edge is 0.76 eV below one group's measured value, and the barrier for holes is 1.77 eV above one group's measured value. In the check's AlLaO₃ on Si, the insulator's conduction edge over the channel's valence edge is within 0.1 eV of one group's measured value, and the barrier for holes is 0.36 eV above what follows from that group's gap of the insulator. Nitrogen moves the valence edge, and this design may miss by another amount.", "this_stack": {"electron_barrier_ev": 1.027, "hole_barrier_ev": 2.375, "r2scan_gap_at_one_k_point_ev": 0.729}, "mean_of_all_stacks": {"electron_barrier_ev": 1.455, "hole_barrier_ev": 1.947, "percent_with_a_gap": 70.0}, "partly_crystallised": false, "strongest_bragg_peak_of_the_cations": 0.134, "mean_atom_of_the_channel_faces": {"bonds_to_insulator_anions": 2.062, "bonds_to_insulator_cations": 0.125, "bonds_along_the_face": 0.0, "share_with_under_four_bonds": 0.0}, "largest_force_left_ev_angstrom": 0.109, "quench_ps": 13.8, "structure_from_learned_potential": {"lattice_angstrom": [[10.99, 0.0, 0.0], [0.0, 10.99, 0.0], [0.0, 0.0, 34.136]], "sites_fractional": [["Si", 0.98, 0.9908, 0.3981], ["Si", 0.2767, 0.2794, 0.4068], ["Si", 0.9818, 0.4745, 0.405], ["Si", 0.2724, 0.7857, 0.4029], ["Si", 0.5074, 0.9776, 0.4084], ["Si", 0.7608, 0.2968, 0.4054], ["Si", 0.4728, 0.4913, 0.404], ["Si", 0.7852, 0.7609, 0.4028], ["Ge", 0.123, 0.3662, 0.3649], ["Si", 0.3925, 0.1331, 0.3682], ["Ge", 0.1286, 0.8818, 0.3603], ["Si", 0.3711, 0.6321, 0.3643], ["Ge", 0.6185, 0.3879, 0.3624], ["Si", 0.8639, 0.1362, 0.3637], ["Ge", 0.6306, 0.8645, 0.3642], ["Si", 0.8888, 0.6226, 0.3625], ["Si", 0.9982, 0.2475, 0.3227], ["Ge", 0.2612, 0.0129, 0.3231], ["Si", 0.0035, 0.751, 0.3214], ["Ge", 0.2468, 0.5013, 0.3237], ["Si", 0.5038, 0.2514, 0.3229], ["Ge", 0.7487, 0.0014, 0.3224], ["Si", 0.499, 0.7472, 0.3226], ["Ge", 0.7529, 0.5064, 0.3218], ["Si", 0.1236, 0.1264, 0.2817], ["Si", 0.3764, 0.3736, 0.2817], ["Si", 0.1236, 0.6264, 0.2817], ["Si", 0.3764, 0.8736, 0.2817], ["Si", 0.6236, 0.1264, 0.2817], ["Si", 0.8764, 0.3736, 0.2817], ["Si", 0.6236, 0.6264, 0.2817], ["Si", 0.8764, 0.8736, 0.2817], ["Si", 0.9986, 0.0014, 0.2423], ["Si", 0.2514, 0.2486, 0.2423], ["Si", 0.9986, 0.5014, 0.2423], ["Si", 0.2514, 0.7486, 0.2423], ["Si", 0.4986, 0.0014, 0.2423], ["Si", 0.7514, 0.2486, 0.2423], ["Si", 0.4986, 0.5014, 0.2423], ["Si", 0.7514, 0.7486, 0.2423], ["Ge", 0.1236, 0.3736, 0.2021], ["Si", 0.3764, 0.1264, 0.2021], ["Ge", 0.1236, 0.8736, 0.2021], ["Si", 0.3764, 0.6264, 0.2021], ["Ge", 0.6236, 0.3736, 0.2021], ["Si", 0.8764, 0.1264, 0.2021], ["Ge", 0.6236, 0.8736, 0.2021], ["Si", 0.8764, 0.6264, 0.2021], ["Si", 0.9986, 0.2486, 0.161], ["Ge", 0.2514, 0.0014, 0.161], ["Si", 0.9986, 0.7486, 0.161], ["Ge", 0.2514, 0.5014, 0.161], ["Si", 0.4986, 0.2486, 0.161], ["Ge", 0.7514, 0.0014, 0.161], ["Si", 0.4986, 0.7486, 0.161], ["Ge", 0.7514, 0.5014, 0.161], ["Si", 0.1236, 0.1264, 0.1207], ["Si", 0.3764, 0.3736, 0.1207], ["Si", 0.1236, 0.6264, 0.1207], ["Si", 0.3764, 0.8736, 0.1207], ["Si", 0.6236, 0.1264, 0.1207], ["Si", 0.8764, 0.3736, 0.1207], ["Si", 0.6236, 0.6264, 0.1207], ["Si", 0.8764, 0.8736, 0.1207], ["Si", 0.0041, 0.9954, 0.0785], ["Si", 0.2434, 0.2535, 0.0803], ["Si", 0.0002, 0.5, 0.08], ["Si", 0.2492, 0.7472, 0.0807], ["Si", 0.5027, 0.9996, 0.0806], ["Si", 0.7603, 0.24, 0.0801], ["Si", 0.4976, 0.5036, 0.0821], ["Si", 0.7404, 0.7599, 0.0827], ["Ge", 0.1096, 0.3636, 0.0358], ["Si", 0.3709, 0.1241, 0.0429], ["Ge", 0.1133, 0.8512, 0.0363], ["Si", 0.381, 0.6327, 0.0406], ["Ge", 0.6224, 0.3669, 0.0446], ["Si", 0.888, 0.1202, 0.0354], ["Ge", 0.6424, 0.8947, 0.0378], ["Si", 0.8674, 0.6372, 0.0458], ["Si", 0.0022, 0.2183, 0.9815], ["Ge", 0.2729, 0.9669, 0.0022], ["Si", 0.9616, 0.7378, 0.9936], ["Ge", 0.2619, 0.4906, 0.9998], ["Si", 0.4826, 0.2619, 0.0048], ["Ge", 0.8237, 0.9868, 0.9781], ["Si", 0.4993, 0.7761, 0.0027], ["Ge", 0.737, 0.5129, 0.0078], ["Ca", 0.1838, 0.4243, 0.8453], ["Al", 0.2557, 0.1011, 0.8586], ["O", 0.0829, 0.3887, 0.5179], ["O", 0.3781, 0.56, 0.5767], ["N", 0.1177, 0.0142, 0.8809], ["N", 0.9245, 0.0764, 0.7244], ["N", 0.0135, 0.8608, 0.6521], ["Al", 0.3409, 0.4822, 0.7756], ["Ca", 0.2175, 0.4957, 0.4799], ["Ca", 0.5592, 0.742, 0.4712], ["O", 0.0515, 0.1279, 0.6497], ["O", 0.4216, 0.0169, 0.7555], ["Al", 0.1657, 0.0169, 0.547], ["O", 0.9681, 0.0809, 0.9566], ["O", 0.68, 0.2533, 0.5889], ["Al", 0.5294, 0.9702, 0.722], ["Al", 0.4534, 0.2245, 0.8644], ["N", 0.749, 0.7142, 0.6282], ["O", 0.2163, 0.3843, 0.7786], ["Ca", 0.1146, 0.9742, 0.7043], ["Al", 0.3885, 0.0431, 0.5482], ["Al", 0.6194, 0.7629, 0.6686], ["O", 0.5744, 0.5016, 0.8226], ["O", 0.9906, 0.615, 0.7712], ["O", 0.9288, 0.8356, 0.5381], ["Al", 0.0353, 0.719, 0.5499], ["Al", 0.6039, 0.9917, 0.5062], ["O", 0.4153, 0.4047, 0.5127], ["N", 0.4235, 0.0528, 0.8757], ["O", 0.3425, 0.6187, 0.7489], ["O", 0.6458, 0.614, 0.6917], ["Al", 0.9045, 0.5148, 0.8695], ["Al", 0.9994, 0.9979, 0.6235], ["Al", 0.8086, 0.3149, 0.6165], ["N", 0.8799, 0.8332, 0.9627], ["O", 0.681, 0.2499, 0.4438], ["O", 0.3808, 0.6747, 0.5049], ["O", 0.1376, 0.4551, 0.5966], ["Ca", 0.4789, 0.5328, 0.9439], ["O", 0.7385, 0.3626, 0.7852], ["Al", 0.1572, 0.8124, 0.629], ["N", 0.284, 0.9347, 0.5189], ["Ca", 0.769, 0.1729, 0.7636], ["N", 0.5751, 0.9832, 0.4528], ["N", 0.3701, 0.3918, 0.4232], ["Al", 0.1123, 0.0738, 0.9305], ["Ca", 0.104, 0.2315, 0.5942], ["O", 0.5581, 0.7108, 0.9646], ["O", 0.6727, 0.0058, 0.7437], ["O", 0.5234, 0.8109, 0.7113], ["O", 0.4972, 0.7931, 0.6354], ["O", 0.8787, 0.1886, 0.8182], ["O", 0.2665, 0.1502, 0.5591], ["Ca", 0.3477, 0.2004, 0.7766], ["Al", 0.4222, 0.9358, 0.642], ["O", 0.7227, 0.0401, 0.9413], ["O", 0.8809, 0.8797, 0.4141], ["Ca", 0.7204, 0.6965, 0.9241], ["Ca", 0.7249, 0.5047, 0.4681], ["O", 0.8643, 0.673, 0.8687], ["N", 0.2641, 0.5177, 0.9464], ["O", 0.593, 0.7338, 0.8067], ["Al", 0.6723, 0.1656, 0.5475], ["Ca", 0.029, 0.4962, 0.6592], ["O", 0.0163, 0.4879, 0.9062], ["O", 0.9405, 0.5907, 0.5565], ["N", 0.2054, 0.7888, 0.4465], ["O", 0.5264, 0.2366, 0.8174], ["Ca", 0.4534, 0.7821, 0.5711], ["O", 0.9668, 0.4351, 0.828], ["O", 0.4697, 0.4011, 0.7588], ["Ca", 0.5185, 0.0219, 0.9387], ["O", 0.6117, 0.5863, 0.5243], ["O", 0.1242, 0.9609, 0.5924], ["Ca", 0.2926, 0.8607, 0.896], ["Al", 0.9225, 0.4803, 0.9513], ["Al", 0.814, 0.9487, 0.7261], ["O", 0.9112, 0.6544, 0.6886], ["Ca", 0.2301, 0.7209, 0.7947], ["O", 0.7679, 0.7027, 0.447], ["O", 0.555, 0.6067, 0.8864], ["N", 0.773, 0.408, 0.8735], ["O", 0.2207, 0.0775, 0.808], ["Al", 0.4557, 0.5502, 0.5289], ["Ca", 0.4138, 0.3032, 0.5662], ["O", 0.3407, 0.5536, 0.8231], ["O", 0.2082, 0.6462, 0.6479], ["O", 0.236, 0.9962, 0.9521], ["O", 0.0071, 0.3397, 0.6994], ["Ca", 0.7545, 0.705, 0.5611], ["O", 0.1266, 0.6862, 0.5096], ["Al", 0.9855, 0.7227, 0.7346], ["Ca", 0.5499, 0.6368, 0.7487], ["N", 0.5186, 0.1308, 0.5289], ["O", 0.9124, 0.3214, 0.9625], ["O", 0.1478, 0.7179, 0.8984], ["Ca", 0.0273, 0.0605, 0.8163], ["O", 0.1323, 0.2193, 0.956], ["O", 0.5518, 0.5539, 0.439], ["O", 0.2289, 0.2146, 0.4483], ["Al", 0.6161, 0.4609, 0.8707], ["Ca", 0.7177, 0.2733, 0.9313], ["Al", 0.8338, 0.3361, 0.8283], ["O", 0.8216, 0.4545, 0.6405], ["Ca", 0.0357, 0.2344, 0.4794], ["O", 0.53, 0.3431, 0.8948], ["Al", 0.2567, 0.7766, 0.4977], ["O", 0.3821, 0.8915, 0.4111], ["O", 0.5139, 0.0278, 0.6721], ["O", 0.3983, 0.3783, 0.9901], ["O", 0.7579, 0.8871, 0.6802], ["O", 0.1608, 0.725, 0.5832], ["O", 0.5328, 0.2063, 0.9643], ["N", 0.7615, 0.0612, 0.5179], ["O", 0.0561, 0.5427, 0.4397], ["O", 0.0304, 0.0807, 0.5291], ["N", 0.0125, 0.614, 0.969], ["Al", 0.2348, 0.5852, 0.6003], ["Ca", 0.9866, 0.8287, 0.8993], ["Ca", 0.8044, 0.6932, 0.8036], ["Al", 0.8694, 0.7885, 0.6569], ["O", 0.9298, 0.3282, 0.5824], ["Ca", 0.4805, 0.2589, 0.4678], ["Ca", 0.7775, 0.0608, 0.4485], ["O", 0.0157, 0.051, 0.4405], ["Ca", 0.0219, 0.4182, 0.7619], ["O", 0.1319, 0.7916, 0.7329], ["Ca", 0.3021, 0.3038, 0.9326], ["Ca", 0.4858, 0.9352, 0.8155], ["Al", 0.1278, 0.5959, 0.93], ["Ca", 0.004, 0.7311, 0.458], ["Al", 0.7686, 0.5838, 0.6616], ["Ca", 0.3143, 0.732, 0.6977], ["O", 0.5938, 0.8492, 0.5286], ["O", 0.4292, 0.9802, 0.5927], ["Ca", 0.2277, 0.0061, 0.4509], ["O", 0.868, 0.0209, 0.5949], ["O", 0.272, 0.8962, 0.6565], ["N", 0.2888, 0.2645, 0.8668], ["Ca", 0.7008, 0.0546, 0.6408], ["N", 0.751, 0.5046, 0.9554], ["O", 0.3771, 0.7814, 0.841], ["O", 0.8168, 0.2103, 0.6556], ["Al", 0.9486, 0.1953, 0.6863], ["Al", 0.5795, 0.3699, 0.7942], ["N", 0.8721, 0.3848, 0.4261], ["Al", 0.4811, 0.6488, 0.8376], ["O", 0.4059, 0.8791, 0.9826], ["Al", 0.8956, 0.9956, 0.5441], ["Al", 0.0127, 0.4478, 0.5595], ["O", 0.8702, 0.8231, 0.7527]]}, "structure_after_r2scan": {"lattice_angstrom": [[10.99, 0.0, 0.0], [0.0, 10.99, 0.0], [0.0, 0.0, 34.136]], "sites_fractional": [["Si", 0.9789, 0.9891, 0.3984], ["Si", 0.2764, 0.277, 0.4064], ["Si", 0.9825, 0.4731, 0.4048], ["Si", 0.2712, 0.7847, 0.4021], ["Si", 0.5048, 0.9766, 0.4073], ["Si", 0.7619, 0.2941, 0.4057], ["Si", 0.4718, 0.4897, 0.4041], ["Si", 0.7833, 0.7611, 0.4026], ["Ge", 0.1228, 0.3647, 0.3648], ["Si", 0.3923, 0.1322, 0.368], ["Ge", 0.1275, 0.8813, 0.3602], ["Si", 0.371, 0.6312, 0.3644], ["Ge", 0.619, 0.3863, 0.3629], ["Si", 0.8643, 0.1349, 0.3639], ["Ge", 0.6287, 0.8641, 0.3638], ["Si", 0.8888, 0.6228, 0.3629], ["Si", 0.9981, 0.2469, 0.3223], ["Ge", 0.261, 0.0127, 0.3227], ["Si", 0.0024, 0.7503, 0.3212], ["Ge", 0.2471, 0.5007, 0.3233], ["Si", 0.5038, 0.2514, 0.3225], ["Ge", 0.749, 0.0008, 0.3222], ["Si", 0.4981, 0.746, 0.3222], ["Ge", 0.753, 0.5063, 0.3218], ["Si", 0.1236, 0.1264, 0.2817], ["Si", 0.3764, 0.3736, 0.2817], ["Si", 0.1236, 0.6264, 0.2817], ["Si", 0.3764, 0.8736, 0.2817], ["Si", 0.6236, 0.1264, 0.2817], ["Si", 0.8764, 0.3736, 0.2817], ["Si", 0.6236, 0.6264, 0.2817], ["Si", 0.8764, 0.8736, 0.2817], ["Si", 0.9986, 0.0014, 0.2423], ["Si", 0.2514, 0.2486, 0.2423], ["Si", 0.9986, 0.5014, 0.2423], ["Si", 0.2514, 0.7486, 0.2423], ["Si", 0.4986, 0.0014, 0.2423], ["Si", 0.7514, 0.2486, 0.2423], ["Si", 0.4986, 0.5014, 0.2423], ["Si", 0.7514, 0.7486, 0.2423], ["Ge", 0.1236, 0.3736, 0.2021], ["Si", 0.3764, 0.1264, 0.2021], ["Ge", 0.1236, 0.8736, 0.2021], ["Si", 0.3764, 0.6264, 0.2021], ["Ge", 0.6236, 0.3736, 0.2021], ["Si", 0.8764, 0.1264, 0.2021], ["Ge", 0.6236, 0.8736, 0.2021], ["Si", 0.8764, 0.6264, 0.2021], ["Si", 0.9986, 0.2486, 0.161], ["Ge", 0.2514, 0.0014, 0.161], ["Si", 0.9986, 0.7486, 0.161], ["Ge", 0.2514, 0.5014, 0.161], ["Si", 0.4986, 0.2486, 0.161], ["Ge", 0.7514, 0.0014, 0.161], ["Si", 0.4986, 0.7486, 0.161], ["Ge", 0.7514, 0.5014, 0.161], ["Si", 0.1236, 0.1264, 0.1207], ["Si", 0.3764, 0.3736, 0.1207], ["Si", 0.1236, 0.6264, 0.1207], ["Si", 0.3764, 0.8736, 0.1207], ["Si", 0.6236, 0.1264, 0.1207], ["Si", 0.8764, 0.3736, 0.1207], ["Si", 0.6236, 0.6264, 0.1207], ["Si", 0.8764, 0.8736, 0.1207], ["Si", 0.0038, 0.9951, 0.0787], ["Si", 0.2439, 0.2525, 0.0805], ["Si", 0.0018, 0.4971, 0.0802], ["Si", 0.2491, 0.7468, 0.0807], ["Si", 0.5043, 0.9981, 0.081], ["Si", 0.7611, 0.2396, 0.0804], ["Si", 0.4979, 0.503, 0.0823], ["Si", 0.7411, 0.7586, 0.0827], ["Ge", 0.111, 0.3618, 0.0351], ["Si", 0.3723, 0.1231, 0.0438], ["Ge", 0.1125, 0.851, 0.0362], ["Si", 0.3804, 0.6302, 0.0407], ["Ge", 0.6218, 0.3653, 0.0452], ["Si", 0.8887, 0.1203, 0.036], ["Ge", 0.6432, 0.894, 0.0374], ["Si", 0.8702, 0.6348, 0.0469], ["Si", 0.0048, 0.2179, 0.9833], ["Ge", 0.2736, 0.9673, 0.0034], ["Si", 0.9605, 0.735, 0.9943], ["Ge", 0.2621, 0.4893, 0.0005], ["Si", 0.4824, 0.2609, 0.0057], ["Ge", 0.8248, 0.9863, 0.98], ["Si", 0.4989, 0.7736, 0.0045], ["Ge", 0.74, 0.5095, 0.0085], ["Ca", 0.1821, 0.4167, 0.8449], ["Al", 0.2551, 0.0939, 0.8599], ["O", 0.0826, 0.3828, 0.5179], ["O", 0.3713, 0.5558, 0.576], ["N", 0.1174, 0.0091, 0.8826], ["N", 0.9145, 0.0714, 0.7219], ["N", 0.0048, 0.856, 0.6511], ["Al", 0.336, 0.4758, 0.7746], ["Ca", 0.218, 0.4895, 0.4792], ["Ca", 0.5544, 0.7394, 0.4699], ["O", 0.0436, 0.1253, 0.6477], ["O", 0.416, 0.0059, 0.7561], ["Al", 0.1632, 0.0112, 0.5468], ["O", 0.9695, 0.0788, 0.9585], ["O", 0.6713, 0.2531, 0.5872], ["Al", 0.5236, 0.9608, 0.7221], ["Al", 0.4528, 0.2159, 0.8647], ["N", 0.7386, 0.7109, 0.6267], ["O", 0.2125, 0.3764, 0.7777], ["Ca", 0.1042, 0.9663, 0.7035], ["Al", 0.3865, 0.0361, 0.5481], ["Al", 0.6104, 0.7548, 0.6674], ["O", 0.5674, 0.4903, 0.8242], ["O", 0.9712, 0.6019, 0.7682], ["O", 0.9265, 0.8335, 0.5368], ["Al", 0.0307, 0.7154, 0.548], ["Al", 0.6009, 0.9887, 0.5049], ["O", 0.4139, 0.3991, 0.5124], ["N", 0.4229, 0.0459, 0.8766], ["O", 0.3383, 0.6121, 0.7477], ["O", 0.6371, 0.6043, 0.6893], ["Al", 0.9037, 0.5097, 0.8693], ["Al", 0.9929, 0.9936, 0.6223], ["Al", 0.8013, 0.3123, 0.6144], ["N", 0.8782, 0.8318, 0.9643], ["O", 0.6822, 0.25, 0.4446], ["O", 0.3786, 0.6707, 0.5049], ["O", 0.1272, 0.4524, 0.5961], ["Ca", 0.4766, 0.5344, 0.9459], ["O", 0.7338, 0.3544, 0.7857], ["Al", 0.1491, 0.8087, 0.6278], ["N", 0.2817, 0.9292, 0.5189], ["Ca", 0.765, 0.1649, 0.7638], ["N", 0.5713, 0.9839, 0.4519], ["N", 0.3688, 0.3896, 0.4228], ["Al", 0.1115, 0.0714, 0.9321], ["Ca", 0.0951, 0.2262, 0.5905], ["O", 0.5584, 0.7118, 0.9655], ["O", 0.6665, 0.9984, 0.7442], ["O", 0.5193, 0.8019, 0.7114], ["O", 0.4831, 0.7821, 0.6362], ["O", 0.8744, 0.1808, 0.8187], ["O", 0.2651, 0.1431, 0.5597], ["Ca", 0.3431, 0.1902, 0.7773], ["Al", 0.4144, 0.9282, 0.6416], ["O", 0.7246, 0.0413, 0.9429], ["O", 0.8796, 0.8787, 0.4147], ["Ca", 0.7201, 0.6929, 0.9256], ["Ca", 0.7229, 0.5023, 0.4668], ["O", 0.8641, 0.6684, 0.8681], ["N", 0.2633, 0.5148, 0.9469], ["O", 0.5899, 0.7218, 0.8058], ["Al", 0.6694, 0.1618, 0.5464], ["Ca", 0.0229, 0.4909, 0.6586], ["O", 0.015, 0.4848, 0.9063], ["O", 0.9351, 0.5876, 0.5542], ["N", 0.206, 0.7858, 0.4462], ["O", 0.5227, 0.2266, 0.8169], ["Ca", 0.4541, 0.7734, 0.5707], ["O", 0.9652, 0.4267, 0.8281], ["O", 0.4671, 0.3961, 0.7587], ["Ca", 0.5215, 0.0172, 0.941], ["O", 0.608, 0.5825, 0.5247], ["O", 0.119, 0.9544, 0.592], ["Ca", 0.2946, 0.8552, 0.8973], ["Al", 0.923, 0.4774, 0.9518], ["Al", 0.8061, 0.9423, 0.7248], ["O", 0.9016, 0.65, 0.6865], ["Ca", 0.2367, 0.7218, 0.794], ["O", 0.7626, 0.702, 0.4466], ["O", 0.553, 0.5999, 0.8874], ["N", 0.7721, 0.4034, 0.8739], ["O", 0.2177, 0.0688, 0.8094], ["Al", 0.4523, 0.545, 0.5284], ["Ca", 0.4138, 0.2959, 0.5655], ["O", 0.3363, 0.5492, 0.8219], ["O", 0.2008, 0.6401, 0.6472], ["O", 0.2354, 0.993, 0.9533], ["O", 0.0, 0.3336, 0.6987], ["Ca", 0.7509, 0.7017, 0.5587], ["O", 0.1244, 0.6826, 0.5086], ["Al", 0.9759, 0.7142, 0.7331], ["Ca", 0.5463, 0.6258, 0.747], ["N", 0.5155, 0.1256, 0.5286], ["O", 0.9131, 0.3194, 0.9635], ["O", 0.1479, 0.715, 0.8988], ["Ca", 0.0254, 0.0545, 0.8196], ["O", 0.1336, 0.218, 0.9564], ["O", 0.548, 0.5505, 0.4402], ["O", 0.2287, 0.2132, 0.4481], ["Al", 0.614, 0.4533, 0.8721], ["Ca", 0.7181, 0.2672, 0.9331], ["Al", 0.8303, 0.3295, 0.8288], ["O", 0.8188, 0.4508, 0.6385], ["Ca", 0.0349, 0.232, 0.4779], ["O", 0.5304, 0.3324, 0.895], ["Al", 0.2548, 0.7723, 0.4971], ["O", 0.3811, 0.8894, 0.4116], ["O", 0.5067, 0.0183, 0.6724], ["O", 0.3975, 0.3759, 0.9906], ["O", 0.7487, 0.8817, 0.679], ["O", 0.1522, 0.7194, 0.5827], ["O", 0.5337, 0.2029, 0.9656], ["N", 0.7583, 0.0582, 0.5167], ["O", 0.0578, 0.5371, 0.4401], ["O", 0.0284, 0.08, 0.5299], ["N", 0.0109, 0.6132, 0.9687], ["Al", 0.2276, 0.5804, 0.5995], ["Ca", 0.9867, 0.8243, 0.9009], ["Ca", 0.7998, 0.6835, 0.8028], ["Al", 0.8598, 0.7846, 0.655], ["O", 0.92, 0.3247, 0.5794], ["Ca", 0.4788, 0.2544, 0.4666], ["Ca", 0.7736, 0.0588, 0.4475], ["O", 0.0167, 0.0477, 0.4409], ["Ca", 0.0155, 0.4084, 0.7612], ["O", 0.1236, 0.7823, 0.7327], ["Ca", 0.3033, 0.3012, 0.933], ["Ca", 0.4859, 0.9294, 0.8161], ["Al", 0.1271, 0.5924, 0.93], ["Ca", 0.006, 0.7259, 0.4556], ["Al", 0.7613, 0.5788, 0.6593], ["Ca", 0.3083, 0.7247, 0.6961], ["O", 0.5901, 0.8465, 0.5274], ["O", 0.4295, 0.9718, 0.5925], ["Ca", 0.2271, 0.0036, 0.45], ["O", 0.8614, 0.0159, 0.5938], ["O", 0.2633, 0.8914, 0.656], ["N", 0.2881, 0.2578, 0.867], ["Ca", 0.6919, 0.0509, 0.6396], ["N", 0.7513, 0.5019, 0.9564], ["O", 0.3793, 0.7748, 0.8418], ["O", 0.8086, 0.2076, 0.6534], ["Al", 0.9402, 0.1913, 0.6842], ["Al", 0.5747, 0.362, 0.7947], ["N", 0.8722, 0.3838, 0.4257], ["Al", 0.48, 0.6397, 0.8377], ["O", 0.4048, 0.8767, 0.9845], ["Al", 0.8919, 0.993, 0.5428], ["Al", 0.0066, 0.4448, 0.5581], ["O", 0.8643, 0.8179, 0.7517]]}, "definitions": "The barrier for holes is the channel's valence edge less the insulator's, and that for electrons is the insulator's conduction edge less the channel's. By our own rule, the glass's valence edge passes over one filled level for every 20 anions, which in oxides usually puts it 0.2 to 0.7 eV under the highest, and with nitrogen can put it further. Its conduction edge passes over up to as many empty levels that are spread over fewer than ten atoms.", "run_times": ["r²SCAN and HSE06 on the channel's crystal in our DFT code (8 atoms): 120 s on 16 vCPUs (Intel Xeon).", "melt, quench and vibrations of the glass with PET-MAD, 6 runs (124 atoms): 1,852 to 2,808 s each on 4 vCPUs (AMD EPYC).", "r²SCAN relaxation of the glass in our DFT code, 6 runs (124 atoms): 106 to 461 s each on 16 vCPUs (AMD EPYC, Intel Xeon).", "levels of the glass in our DFT code, once with HSE06 and twice with dielectric-dependent PBE0, 6 runs (124 atoms): 264 to 520 s each on 16 vCPUs (AMD EPYC).", "melt and quench of the insulator on the channel with PET-MAD, 10 runs (239 atoms): 692 to 1,251 s each on 16 vCPUs (AMD EPYC, Intel Xeon).", "r²SCAN relaxation of the stack in our DFT code, 10 runs (239 atoms): 143 to 732 s each on 16 vCPUs (AMD EPYC, Intel Xeon)."]}